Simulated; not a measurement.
{"formula": "BaCuSb", "space_group": "P6_3/mmc", "property": "plasma frequency and Fermi velocity", "method": {"name": "r²SCAN+rVV10", "program": "The DFT code and BoltzTraP2 26.3.1", "known_error": "In our tests on 28 metals, its plasma frequencies missed the measured ones by 13% in the median and were mostly too high, most of all in the magnets Fe and FeSn, at 1.7 and 2.6 times the measured."}, "notes": ["BoltzTraP2 interpolated the bands from 264 irreducible k-points. The sums over the Fermi surface are at 300 K, without spin–orbit coupling. The plasma frequency is Drude's, unscreened. All electrons are taken to have one mean free path λ, which isn't calculated. Correlations that make electrons heavier are left out."], "caution": "Some of these results are doubtful; see the notes after them.", "structure": {"cell": {"a": 4.571, "c": 9.52}, "sites": [["Ba", "2a", 0, 0, 0], ["Cu", "2c", "1/3", "2/3", 0.25], ["Sb", "2d", "1/3", "2/3", 0.75]], "relaxed_in": "r²SCAN+rVV10", "starting_structure": "a calculated one from the Materials Project"}, "values": {"plasma_frequency_eV": 0.78, "rms_fermi_velocity_1e5_m_per_s": 3.29, "resistivity_times_mean_free_path_1e-16_ohm_m2": 297, "lowest_plasma_frequency_eV": 0.48, "highest_plasma_frequency_eV": 0.9, "resistivity_times_mean_free_path_along_best_axis_1e-16_ohm_m2": 242, "resistivity_times_mean_free_path_along_worst_axis_1e-16_ohm_m2": 544}, "ground_state": {"method": "r²SCAN+rVV10", "program": "dft", "energy_above_hull_meV_per_atom": 0, "magnetic_order": "none"}, "notes_on_the_results": {"notes": ["The plasma frequency is 0.90 eV in the ab plane and 0.48 along c, with a root mean square of 0.78.", "The resistivity times λ is 242 × 10⁻¹⁶ Ω m² in the ab plane and 544 along c, with a harmonic mean of 297.", "In this method it has few carriers, whose number rests on a slight overlap of the bands, so these figures are only rough.", "The remaining notes are on the crystal's structure and ground state.", "The ground state's bands, in r²SCAN+rVV10, touch or overlap only slightly, and that functional can close a real gap."]}, "run_times": {"this_property": ["r²SCAN+rVV10 single point with band energies, 2 runs (6 atoms, 324 k-points): 8 s (bands at 42 k-points) and 11 s (bands at 108 k-points) on 4 vCPUs (AMD EPYC).", "r²SCAN+rVV10 single point with band energies, 3 runs (6 atoms, 324 k-points): from 6 s to 16 s (both of those: bands at 320 k-points) on 16 vCPUs (AMD EPYC), summing to 35 s.", "BoltzTraP2, band interpolation and Boltzmann transport, 3 runs (6 atoms, 6 bands): from 3 s (42 irreducible k-points) to 3 s (264 irreducible k-points) on 4 vCPUs (Intel Xeon), summing to 9 s.", "Together these used 11 vCPU-minutes."]}}